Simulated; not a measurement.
{"material": "amorphous Sc₀.₇La₀.₃O₁.₅ on monolayer WS₂", "family": "amorphous insulators on monolayer channels", "design": {"channel": "WS2", "host": "Sc", "guest": "La", "share": 0.3, "nitrogen": 0}, "what": "one cell of amorphous Sc₀.₇La₀.₃O₁.₅", "formula": "La12Sc28O60", "method": "Quenched from the melt with the learned potential PET-MAD, which also gave the vibrations, and relaxed with its cell in r²SCAN (our DFT code). The gap with vibrations is from one snapshot, so its difference from the gap at rest is noisy. A gap is at Γ. It passes over one filled level for every 20 anions, and up to as many empty ones that are spread over fewer than ten atoms. Our DFT code is version 0.2.0, and VASP is version 6.6.1, in our patched build r10. PET-MAD gives forces in two ways, as the gradient of its energy and by a quicker direct prediction, which needn't agree with it. This cell was quenched with the gradient, and the glasses in the method's own check against measurements with the direct forces. The optical permittivity is from r²SCAN in VASP.", "check_against_measurements": {"summary": "This method failed its check, against 20 barriers for holes by photoemission on MoS₂ and WS₂ of one or more layers. A change of insulator was 1.31 eV off (root mean square), where 0.5 was allowed and predicting no change gives 1.28. The values were 1.0 eV off, and the worst, one each of TiO₂ and ZnO, 2.5 eV. Three changes of channel on silica were 0.95 eV off, against 0.57. Six conduction edges by internal photoemission were from 0.4 eV too low to 1.4 eV too high. These figures are from before hydrogen was tethered to the anions in the melt. The channel's gap, which the barrier for electrons subtracts, is unchecked, as are the density, the permittivity and the bonds.", "properties": {}}, "caveats": ["By our own rule, a cell is partly crystallised if its cations' strongest Bragg peak is over half a perfect crystal's. Glassy ones have 0.15 to 0.4 of it, and some lie between.", "The hybrid's gaps of these glasses can miss those of real films by about 2 eV either way. Silica's is 9.9 eV against a measured 8.9 (Afanas'ev and Stesmans, 2000)."], "quench_ps": 13.8, "partly_crystallised": false, "density_g_cm3": 4.517, "optical_permittivity_zz": 4.05, "gap_ev": {"r2scan": 4.189, "hse06": 5.247, "dielectric_dependent_pbe0": 5.965, "dielectric_dependent_pbe0_with_vibrations": 5.484}, "cations": {"La": {"anions_around": 6.5, "median_bond_angstrom": 2.44}, "Sc": {"anions_around": 5.536, "median_bond_angstrom": 2.096}}, "largest_force_left_ev_angstrom": 0.354, "structure_from_learned_potential": {"lattice_angstrom": [[11.274, 0.0, 0.0], [0.0, 11.274, 0.0], [0.0, 0.0, 11.274]], "sites_fractional": [["O", 0.9282, 0.9022, 0.1019], ["Sc", 0.3526, 0.0182, 0.1382], ["O", 0.4616, 0.3394, 0.9778], ["O", 0.4734, 0.4891, 0.5273], ["Sc", 0.0199, 0.7588, 0.4916], ["Sc", 0.5712, 0.9627, 0.9784], ["O", 0.2998, 0.2723, 0.7502], ["Sc", 0.5042, 0.2889, 0.153], ["O", 0.6586, 0.6546, 0.6257], ["O", 0.983, 0.1085, 0.466], ["La", 0.839, 0.3206, 0.2541], ["O", 0.0343, 0.2534, 0.6605], ["Sc", 0.0734, 0.2594, 0.4831], ["O", 0.5712, 0.3451, 0.7522], ["O", 0.2124, 0.8868, 0.4721], ["La", 0.0319, 0.7002, 0.835], ["La", 0.8304, 0.7907, 0.2404], ["Sc", 0.176, 0.7402, 0.2039], ["O", 0.0156, 0.1286, 0.0336], ["Sc", 0.8575, 0.0496, 0.0627], ["O", 0.2177, 0.3416, 0.0012], ["O", 0.3167, 0.6807, 0.5279], ["Sc", 0.8542, 0.2737, 0.6548], ["La", 0.1255, 0.009, 0.3423], ["O", 0.4283, 0.8562, 0.6152], ["O", 0.9024, 0.5494, 0.9354], ["O", 0.8334, 0.4632, 0.6417], ["O", 0.2152, 0.3986, 0.4536], ["O", 0.7448, 0.9271, 0.3933], ["Sc", 0.6983, 0.7901, 0.5153], ["Sc", 0.3528, 0.2129, 0.9041], ["O", 0.9878, 0.9375, 0.8181], ["La", 0.7176, 0.5449, 0.0551], ["O", 0.4999, 0.0932, 0.8534], ["O", 0.7123, 0.4537, 0.3827], ["O", 0.2719, 0.15, 0.224], ["O", 0.4245, 0.8646, 0.0436], ["O", 0.2487, 0.8069, 0.8379], ["O", 0.8319, 0.7453, 0.7848], ["Sc", 0.0975, 0.468, 0.3415], ["Sc", 0.4023, 0.7446, 0.8921], ["La", 0.0289, 0.3537, 0.8714], ["La", 0.6558, 0.2364, 0.8992], ["O", 0.4003, 0.6062, 0.7541], ["O", 0.6214, 0.6598, 0.1901], ["O", 0.0952, 0.7131, 0.0431], ["Sc", 0.4807, 0.6547, 0.6028], ["O", 0.043, 0.799, 0.315], ["Sc", 0.2998, 0.4808, 0.0811], ["Sc", 0.2495, 0.8386, 0.6534], ["O", 0.2035, 0.0127, 0.6956], ["O", 0.44, 0.9383, 0.2902], ["O", 0.8411, 0.7047, 0.4498], ["O", 0.546, 0.7359, 0.4295], ["O", 0.1143, 0.5144, 0.7969], ["O", 0.3802, 0.4074, 0.2183], ["O", 0.2626, 0.0923, 0.9951], ["Sc", 0.4795, 0.4744, 0.8459], ["La", 0.5672, 0.3023, 0.5506], ["O", 0.513, 0.115, 0.1027], ["O", 0.2318, 0.1636, 0.4717], ["O", 0.5444, 0.8508, 0.8416], ["La", 0.5261, 0.5386, 0.3381], ["O", 0.0453, 0.5804, 0.4667], ["O", 0.2054, 0.9148, 0.1694], ["Sc", 0.3737, 0.8151, 0.4209], ["O", 0.4029, 0.5878, 0.9896], ["La", 0.6126, 0.0551, 0.2956], ["Sc", 0.8119, 0.9242, 0.7785], ["O", 0.8792, 0.581, 0.197], ["Sc", 0.1319, 0.2345, 0.1167], ["O", 0.6347, 0.5496, 0.8731], ["O", 0.9444, 0.9066, 0.5729], ["O", 0.1086, 0.2838, 0.2895], ["Sc", 0.3066, 0.2735, 0.3451], ["O", 0.7459, 0.2054, 0.5149], ["O", 0.6904, 0.9327, 0.6333], ["Sc", 0.851, 0.5232, 0.4764], ["O", 0.8546, 0.0912, 0.6932], ["Sc", 0.8184, 0.0368, 0.5203], ["O", 0.7398, 0.0222, 0.9224], ["O", 0.1625, 0.5464, 0.1914], ["O", 0.3514, 0.7137, 0.2658], ["O", 0.4737, 0.1158, 0.5978], ["O", 0.1104, 0.7251, 0.6464], ["Sc", 0.0255, 0.0364, 0.669], ["Sc", 0.0058, 0.5513, 0.0851], ["Sc", 0.528, 0.9734, 0.7019], ["La", 0.1231, 0.9417, 0.9741], ["O", 0.7887, 0.1309, 0.2036], ["La", 0.2152, 0.5311, 0.6186], ["O", 0.6656, 0.3553, 0.121], ["O", 0.9887, 0.3701, 0.0959], ["O", 0.8327, 0.2971, 0.8289], ["O", 0.9484, 0.3789, 0.4219], ["Sc", 0.5026, 0.7938, 0.1876], ["Sc", 0.3038, 0.1427, 0.6323], ["O", 0.4952, 0.247, 0.338], ["Sc", 0.7581, 0.5883, 0.7521], ["O", 0.6477, 0.9034, 0.1437]]}, "structure_after_r2scan": {"lattice_angstrom": [[11.337, 0.43, 0.417], [0.43, 11.251, -0.411], [0.417, -0.411, 11.247]], "sites_fractional": [["O", 0.9338, 0.9815, 0.0951], ["Sc", 0.3407, 0.9982, 0.1452], ["O", 0.4926, 0.3166, 0.9696], ["O", 0.44, 0.4696, 0.5112], ["Sc", 0.0144, 0.7757, 0.4896], ["Sc", 0.573, 0.946, 0.9765], ["O", 0.2917, 0.22, 0.7896], ["Sc", 0.5499, 0.2641, 0.1407], ["O", 0.675, 0.6555, 0.6109], ["O", 0.9784, 0.11, 0.4983], ["La", 0.8254, 0.2937, 0.2961], ["O", 0.0026, 0.2668, 0.679], ["Sc", 0.058, 0.2714, 0.4869], ["O", 0.6305, 0.3648, 0.726], ["O", 0.2101, 0.855, 0.4418], ["La", 0.9991, 0.6376, 0.7982], ["La", 0.862, 0.8204, 0.1821], ["Sc", 0.1987, 0.7357, 0.2736], ["O", 0.0101, 0.194, 0.011], ["Sc", 0.8565, 0.1112, 0.0004], ["O", 0.2318, 0.3294, 0.0265], ["O", 0.3494, 0.7064, 0.5717], ["Sc", 0.8265, 0.3335, 0.7405], ["La", 0.1098, 0.0145, 0.3402], ["O", 0.3857, 0.9352, 0.5957], ["O", 0.9745, 0.4887, 0.936], ["O", 0.844, 0.5086, 0.7056], ["O", 0.1805, 0.3878, 0.394], ["O", 0.759, 0.9147, 0.3831], ["Sc", 0.7124, 0.7884, 0.4948], ["Sc", 0.3543, 0.181, 0.9448], ["O", 0.9516, 0.0091, 0.8386], ["La", 0.7737, 0.4902, 0.0525], ["O", 0.4759, 0.0481, 0.8568], ["O", 0.6953, 0.4405, 0.4407], ["O", 0.2541, 0.1471, 0.2404], ["O", 0.4343, 0.8435, 0.0389], ["O", 0.2634, 0.8115, 0.8266], ["O", 0.818, 0.7617, 0.8154], ["Sc", 0.0571, 0.4906, 0.3241], ["Sc", 0.4028, 0.7323, 0.8904], ["La", 0.107, 0.3256, 0.8478], ["La", 0.6231, 0.1831, 0.8186], ["O", 0.487, 0.604, 0.7602], ["O", 0.6266, 0.6327, 0.1722], ["O", 0.0341, 0.7301, 0.9975], ["Sc", 0.5048, 0.6186, 0.5851], ["O", 0.0177, 0.8318, 0.3178], ["Sc", 0.3188, 0.4651, 0.0906], ["Sc", 0.232, 0.844, 0.6559], ["O", 0.1683, 0.0216, 0.6831], ["O", 0.4452, 0.927, 0.2909], ["O", 0.8681, 0.6829, 0.4739], ["O", 0.5577, 0.732, 0.4405], ["O", 0.1464, 0.4833, 0.7292], ["O", 0.4052, 0.3877, 0.2151], ["O", 0.2465, 0.0701, 0.0144], ["Sc", 0.5208, 0.4704, 0.8667], ["La", 0.5716, 0.2925, 0.531], ["O", 0.4875, 0.0956, 0.0912], ["O", 0.2409, 0.1941, 0.498], ["O", 0.5573, 0.8189, 0.824], ["La", 0.5389, 0.5256, 0.3099], ["O", 0.1215, 0.6334, 0.4061], ["O", 0.2078, 0.8873, 0.1735], ["Sc", 0.3917, 0.8245, 0.4296], ["O", 0.3898, 0.572, 0.9758], ["La", 0.62, 0.0396, 0.2818], ["Sc", 0.8181, 0.9238, 0.7654], ["O", 0.8924, 0.6163, 0.1725], ["Sc", 0.1095, 0.2408, 0.1377], ["O", 0.6547, 0.556, 0.9139], ["O", 0.9253, 0.9212, 0.6026], ["O", 0.0224, 0.2062, 0.3005], ["Sc", 0.3222, 0.2648, 0.3446], ["O", 0.7297, 0.1685, 0.4222], ["O", 0.6886, 0.9273, 0.6288], ["Sc", 0.8121, 0.5306, 0.5348], ["O", 0.7958, 0.1496, 0.6781], ["Sc", 0.8084, 0.0444, 0.5187], ["O", 0.7191, 0.0202, 0.9052], ["O", 0.181, 0.5725, 0.1751], ["O", 0.3795, 0.6966, 0.2832], ["O", 0.5025, 0.131, 0.6359], ["O", 0.1007, 0.7292, 0.6397], ["Sc", 0.9996, 0.078, 0.6769], ["Sc", 0.0381, 0.5734, 0.0746], ["Sc", 0.5184, 0.9535, 0.6987], ["La", 0.1078, 0.9285, 0.97], ["O", 0.7238, 0.161, 0.1458], ["La", 0.2292, 0.5416, 0.5568], ["O", 0.664, 0.3878, 0.1862], ["O", 0.011, 0.4027, 0.1764], ["O", 0.7937, 0.2869, 0.9036], ["O", 0.9453, 0.4139, 0.448], ["Sc", 0.5164, 0.7754, 0.1756], ["Sc", 0.3115, 0.116, 0.635], ["O", 0.5009, 0.2232, 0.3355], ["Sc", 0.6799, 0.6683, 0.7866], ["O", 0.6521, 0.8808, 0.1246]]}, "run_times": ["r²SCAN and HSE06 on the channel in our DFT code, 2 runs (3 to 12 atoms): 22 to 28 s each on 16 vCPUs (AMD EPYC, Intel Xeon).", "melt and quench of the film with PET-MAD, 16 runs (122 atoms): 1,379 to 2,052 s each on 4 vCPUs (AMD EPYC, Intel Xeon).", "relaxation of the sheet on the film with PET-MAD and D3, 16 runs (158 atoms): 393 to 631 s each on 4 vCPUs (AMD EPYC).", "r²SCAN+rVV10 relaxation of the stack in our DFT code, 16 runs (158 atoms): 63 to 123 s each on 16 vCPUs (AMD EPYC, Intel Xeon).", "melt, quench and vibrations of the glass with PET-MAD, on its energy's gradient, 6 runs (100 atoms): 1,749 to 1,962 s each on 4 vCPUs (Intel Xeon).", "r²SCAN relaxation of the glass in our DFT code, 6 runs (100 atoms): 109 to 480 s each on 16 vCPUs (AMD EPYC).", "levels of the glass in our DFT code, once with HSE06 and twice with dielectric-dependent PBE0, 6 runs (100 atoms): 213 to 398 s each on 16 vCPUs (AMD EPYC, Intel Xeon)."]}